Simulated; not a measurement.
{"formula": "Ba2YV2F11", "space_group": "P3_2", "property": "electric field gradients and quadrupole couplings", "method": {"name": "r²SCAN+U (U = 1 eV on V)", "program": "dft", "known_error": "In our tests on 74 crystals, none a known magnet or with a U, 83 quadrupole couplings lay typically 10% from the measured ones, but small ones can be far off, and in four salts with nearly degenerate d orbitals Fe's Mössbauer splittings were mostly 1.6 to 3 times too large."}, "notes": ["The gradients are for atoms at rest. Vzz is the tensor's principal value of largest size. A coupling is the size of eQVzz/h, for the isotope's tabulated quadrupole moment Q (Stone, IAEA, INDC(NDS)-0833, 2021). A site's number counts its element's sites in the structure's order.", "The gradients are those of the magnetic state, whose order, uneven filling of the orbitals or slight distortion can give a site a gradient or an asymmetry that the structure's symmetry forbids. Where it makes a site's atoms differ, the largest is given. An NQR line leaves out the hyperfine field of that order, which would split it.", "The remaining notes are on the crystal's structure and ground state.", "In our tests on five chlorides and bromides, the gap in r²SCAN with a U was up to 1.5 eV too narrow. We have tested no fluoride, whose gap may be several eV too narrow.", "r²SCAN+U can choose the wrong magnetic order, or give one to a crystal that really has none."], "caution": "Some of these results are doubtful; see the notes after them.", "structure": {"cell": {"a": 7.802, "c": 13.522}, "sites": [["Ba", "3a", 0.0085, 0.1254, 0], ["Ba", "3a", 0.5079, 0.224, 0.79], ["Y", "3a", 0.2258, 0.5594, 0.223], ["V", "3a", 0.0549, 0.4293, 0.7356], ["V", "3a", 0.3277, 0.2807, 0.5658], ["F", "3a", 0.0299, 0.4159, 0.1039], ["F", "3a", 0.0439, 0.1449, 0.5076], ["F", "3a", 0.0576, 0.4965, 0.5856], ["F", "3a", 0.0716, 0.79, 0.0371], ["F", "3a", 0.1121, 0.5102, 0.8875], ["F", "3a", 0.2362, -0.0204, 0.6122], ["F", "3a", 0.2839, 0.5991, 0.3951], ["F", "3a", 0.3249, 0.1723, 0.1117], ["F", "3a", 0.3591, 0.369, 0.9268], ["F", "3a", 0.4326, 0.3257, 0.4225], ["F", "3a", 0.6019, 0.3427, 0.6087]], "relaxed_in": "r²SCAN+U (U = 1 eV on V)", "starting_structure": "a calculated one from the Materials Project"}, "values": {"sites": {"Ba1": {"Vzz_1e21_V_per_m2": 11.7, "asymmetry": 0.18, "isotope": "137Ba", "quadrupole_coupling_size_MHz": 67.0, "highest_NQR_line_MHz": 33.7}, "Ba2": {"Vzz_1e21_V_per_m2": -9.38, "asymmetry": 0.8, "isotope": "137Ba", "quadrupole_coupling_size_MHz": 53.5, "highest_NQR_line_MHz": 29.5}, "Y": {"Vzz_1e21_V_per_m2": -10.3, "asymmetry": 0.32}, "V1": {"Vzz_1e21_V_per_m2": 2.35, "asymmetry": 0.96, "Vzz_axis": "at 85° to its shortest bond (to F)", "isotope": "51V", "quadrupole_coupling_size_MHz": 2.96, "highest_NQR_line_MHz": 0.571}, "V2": {"Vzz_1e21_V_per_m2": 4.67, "asymmetry": 0.59, "Vzz_axis": "at right angles to c", "isotope": "51V", "quadrupole_coupling_size_MHz": 5.87, "highest_NQR_line_MHz": 1.21}, "F1": {"Vzz_1e21_V_per_m2": -3.11, "asymmetry": 0.06}, "F2": {"Vzz_1e21_V_per_m2": 3.17, "asymmetry": 0.17}, "F3": {"Vzz_1e21_V_per_m2": 3.89, "asymmetry": 0.72}, "F4": {"Vzz_1e21_V_per_m2": 5.67, "asymmetry": 0.39}, "F5": {"Vzz_1e21_V_per_m2": -3.31, "asymmetry": 0.8}, "F6": {"Vzz_1e21_V_per_m2": 4.05, "asymmetry": 0.34}, "F7": {"Vzz_1e21_V_per_m2": -5.49, "asymmetry": 0.12}, "F8": {"Vzz_1e21_V_per_m2": 4.78, "asymmetry": 0.24}, "F9": {"Vzz_1e21_V_per_m2": 1.83, "asymmetry": 0.49}, "F10": {"Vzz_1e21_V_per_m2": 3.84, "asymmetry": 0.8}, "F11": {"Vzz_1e21_V_per_m2": 4.17, "asymmetry": 0.61}}}, "ground_state": {"method": "r²SCAN+U", "program": "dft", "energy_above_hull_meV_per_atom": 83, "magnetic_order": "ferrimagnetic"}, "notes_on_the_results": {"notes": ["By Löwdin's projections, V1's d orbitals hold 3.48 electrons, and dxy + dx²−y² − (dxz + dyz)/2 − dz² is −0.01, with z along the axis of Vzz; V2's d orbitals hold 3.48 electrons, and dxy + dx²−y² − (dxz + dyz)/2 − dz² is +0.05, with z along the axis of Vzz. These counts move charge from anions to cations, so they compare only between sites with like neighbours, and to about 0.03 electron. A positive imbalance makes Vzz more positive, but uneven p orbitals, which aren't counted, often outweigh it.", "Where the asymmetry is near 1, Vzz's sign and axis say little.", "The remaining notes are on the crystal's structure and ground state.", "The crystal's relaxation moved far from the starting structure.", "Its opposed V moments are equal, as in an antiferromagnet, and it counts as ferrimagnetic only because no symmetry relates their sites."]}, "run_times": {"this_property": ["r²SCAN+U single point with electric field gradients (48 atoms, 72 k-points, spin-polarised): 5.5 min on 16 vCPUs (AMD EPYC).", "r²SCAN+U single point (48 atoms, 72 k-points, spin-polarised): 11 min on 16 vCPUs (Intel Xeon).", "Together these used 4.5 vCPU-hours."]}}